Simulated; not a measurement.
{"formula": "RbTmS2", "space_group": "R-3m", "property": "surface energy and band edges", "of": {"face": "(1 0 -1 1)", "termination": "half a plane of Rb, with S at 0.79 Å beneath it as cut"}, "method": {"name": "r²SCAN+rVV10 on a slab, with HSE06 for the band edges that are marked so", "program": "our DFT code", "known_error": "In our tests on ten faces, ionisation energies were on average 0.4 eV off in HSE06 and 0.8 in r²SCAN, and up to 1.1 and 1.7 too low (MgO), and seven faces' affinities 0.3 and 0.4 eV off on average, and up to 0.9 and 1.2; the surface energy is untested."}, "notes": ["The cut leaves half of one plane on each side, and a face that ends in a whole plane can have very different values.", "The cut breaks 9.8 Rb–S (3.28 Å) and 6.5 Tm–S (2.72 Å) bonds per nm², for the two new faces together.", "The band edges leave out the 4f levels of Tm, which may really lie in the gap and set the ionisation energy or the affinity.", "The slab is bare and stoichiometric. A learned potential (PET-OMat) chose its cut and starting positions, from which r²SCAN+rVV10 relaxed it, with its middle held. A reconstruction may have been missed.", "The remaining notes are on the crystal's structure and ground state.", "Tm is calculated as trivalent, with its 4f electrons held in the core, so their moment and levels are left out. Its PAW file is pslibrary's, regenerated with an added f projector that was set by agreement with VASP.", "Tm's empty 4f level may really lie below the conduction band, and narrow the gap.", "The gap in r²SCAN+rVV10 is usually too narrow, unless a real 4f level lies inside it."], "structure": {"cell": {"a": 3.978, "c": 22.794}, "sites": [["Rb", "3a", 0, 0, 0], ["Tm", "3b", 0, 0, 0.5], ["S", "6c", 0, 0, 0.2304]], "relaxed_in": "r²SCAN+rVV10", "starting_structure": "a measured one from the Crystallography Open Database", "slab": {"atoms": 56, "thickness_A": 23.8, "surface_cell": {"a": 7.94, "b": 7.96, "gamma": 75.5}}}, "values": {"surface_energy_J_per_m2": 0.7, "ionisation_energy_eV": 4.45, "electron_affinity_eV": 1.8, "ionisation_energy_hse06_eV": 4.77, "electron_affinity_hse06_eV": 1.53, "gap_at_face_eV": 2.65, "tensile_surface_stress_averaged_over_directions_N_per_m": 0.5, "outer_atoms_move_out_from_slab_middle_A": {"Rb": 0.3}}, "ground_state": {"method": "r²SCAN+rVV10", "program": "our DFT code", "energy_above_hull_meV_per_atom": 0, "magnetic_order_without_4f_moments": "none"}, "run_times": {"this_property": ["The learned potential PET-OMat, first guess at the structure, which DFT may not use (4 atoms): 9 s on 4 vCPUs (AMD EPYC).", "The learned potential PET-OMat, screening and relaxations of candidate slabs, 3 runs (at most 128 atoms): from 21 s (1 face) to 2.1 min (13 faces) on 16 vCPUs (AMD EPYC), summing to 3.2 min.", "Our DFT code, r²SCAN+rVV10 relaxation in a fixed cell, 6 runs (cell with vacuum): from 11 s (20 atoms, 10 k-points, 4 steps) to 38 s (56 atoms, 9 k-points, 4 steps) on 16 vCPUs, summing to 2.1 min.", "Our DFT code, r²SCAN+rVV10 single point, 6 runs (cell with vacuum): from 6 s (20 atoms, 18 k-points) to 23 s (56 atoms, 9 k-points) on 16 vCPUs (AMD EPYC), summing to 78 s.", "Our DFT code, r²SCAN+rVV10 single point, 6 runs: from 12 s (4 atoms, 162 k-points) to 37 s (20 atoms, 8 k-points, cell with vacuum) on 4 vCPUs (Intel Xeon), summing to 2.4 min.", "Our DFT code, r²SCAN+rVV10 single point with band energies, 3 runs (cell with vacuum): from 16 s (24 atoms, 18 k-points, bands at 26 k-points) to 45 s (56 atoms, 9 k-points, bands at 20 k-points) on 16 vCPUs (AMD EPYC), summing to 85 s.", "Our DFT code, r²SCAN+rVV10 single point with band energies, 2 runs (4 atoms, bands at 1 k-point): 7 s (100 k-points) and 7 s (81 k-points) on 4 vCPUs (Intel Xeon).", "Our DFT code, HSE06 single point with band energies (4 atoms, 100 k-points, bands at 2 k-points): 89 s on 16 vCPUs (AMD EPYC).", "Our DFT code, HSE06 single point, 3 runs (cell with vacuum): from 1.8 min (16 atoms, 8 k-points) to 25 min (40 atoms, 4 k-points) on 16 vCPUs, summing to 30 min.", "Together these used 11 vCPU-hours.", "These runs were for 3 cuts of its faces together."]}}